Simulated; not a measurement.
{"material": "amorphous Ti₇₁Zr₂₉ oxide", "nominal_atomic_percent": {"O": 66.67, "Ti": 23.67, "Zr": 9.67}, "how_its_cells_were_made": "The learned potential PET-MAD-S 1.6 cooled 6 melts of about 102 atoms (starting temperature 3300 to 3800 K) at 72 to 84 K/ps, with its pressure corrected to DFT's, to 45% of their starting temperature, and then to 300 K in a few ps. VASP, in r²SCAN+rVV10 without spin, then relaxed each glass's atoms and volume at 0 K. Springs kept the hot anions from pairing. So fast a quench leaves more disorder than a real glass has, and the composition may really crystallise or unmix.", "cell": "Number 2 of 6. One cell's values scatter about the glass's.", "atoms_in_the_cell": {"O": 68, "Ti": 24, "Zr": 10}, "structure": {"method": "A learned potential's quench, last relaxed in r²SCAN+rVV10 by our DFT code.", "cubic_cell_side_angstrom": 10.689, "positions_angstrom": {"O": [[10.17, 3.09, 8.1], [9.0, 7.17, 9.09], [9.39, 10.09, 9.83], [7.42, 0.06, 7.37], [7.15, 10.4, 4.57], [1.85, 0.86, 6.95], [4.73, 1.44, 7.81], [4.81, 3.55, 4.43], [1.97, 2.83, 9.08], [8.16, 7.64, 3.73], [2.12, 9.82, 4.21], [6.35, 7.32, 1.19], [2.51, 9.09, 7.06], [8.28, 4.48, 6.64], [2.0, 6.63, 8.16], [5.91, 9.39, 2.47], [8.95, 5.56, 1.54], [7.07, 8.98, 9.8], [4.61, 2.78, 0.45], [8.08, 1.73, 3.67], [10.49, 3.19, 2.97], [3.71, 4.45, 7.39], [4.16, 0.18, 5.54], [8.18, 4.47, 3.99], [10.67, 5.87, 3.44], [10.26, 10.68, 1.4], [0.4, 5.16, 9.32], [6.13, 3.41, 8.68], [0.84, 3.7, 0.62], [7.54, 7.7, 6.76], [3.33, 7.73, 2.64], [1.33, 4.32, 6.61], [0.32, 8.27, 2.76], [8.76, 2.73, 0.88], [10.05, 0.51, 7.28], [10.34, 1.74, 10.0], [4.74, 1.13, 3.03], [4.3, 9.72, 8.61], [1.9, 9.62, 1.19], [7.07, 2.26, 6.21], [8.48, 4.48, 9.82], [3.3, 4.84, 9.92], [5.6, 8.32, 4.93], [2.35, 2.27, 4.86], [7.5, 0.24, 1.37], [6.58, 3.19, 2.12], [10.03, 2.61, 5.5], [6.06, 5.37, 6.77], [9.08, 9.44, 5.86], [6.02, 5.98, 4.42], [2.8, 3.52, 1.97], [0.81, 7.96, 10.29], [4.74, 5.33, 2.32], [10.58, 8.68, 7.83], [6.08, 5.04, 0.02], [10.0, 6.04, 7.11], [1.62, 6.15, 1.53], [0.77, 7.79, 5.41], [8.75, 8.09, 1.07], [3.48, 6.38, 5.26], [10.51, 0.32, 4.43], [6.81, 6.37, 8.87], [7.46, 1.46, 9.66], [2.07, 4.89, 3.91], [1.41, 10.69, 9.34], [1.68, 1.12, 2.81], [4.62, 7.1, 7.76], [3.53, 7.66, 10.33]], "Ti": [[8.06, 6.11, 7.56], [3.4, 8.2, 8.49], [0.81, 10.12, 2.69], [8.49, 3.23, 2.76], [0.61, 2.02, 4.12], [2.07, 4.71, 8.36], [0.67, 1.4, 8.3], [3.55, 0.09, 7.25], [0.19, 6.97, 8.53], [1.1, 4.57, 2.26], [2.33, 7.76, 0.92], [0.47, 9.76, 10.53], [6.44, 0.37, 2.96], [7.17, 9.05, 0.86], [9.49, 7.01, 2.6], [10.12, 3.66, 10.03], [6.47, 1.66, 7.91], [4.7, 3.62, 2.42], [7.55, 8.63, 5.08], [5.11, 6.84, 5.91], [2.87, 3.27, 0.07], [10.11, 4.09, 6.63], [8.89, 0.93, 0.15], [3.24, 0.68, 4.08]], "Zr": [[6.7, 4.15, 5.24], [7.81, 6.35, 0.01], [1.74, 7.0, 3.95], [5.3, 7.26, 2.91], [6.79, 3.2, 10.69], [8.61, 0.87, 5.66], [8.55, 9.24, 8.16], [5.17, 5.19, 8.79], [3.1, 4.17, 5.45], [0.7, 9.62, 6.11]]}}, "density": {"method": "The volume that VASP's r²SCAN+rVV10 gave after the learned potential's quench.", "known_error": "It was 4% from the measured density (root mean square) in 45 oxide glasses and dense films.", "g_per_cm3": 4.28}, "thermal_conductivity": {"method": "Calculated by the harmonic theory of Allen and Feldman, in r²SCAN+rVV10 without spin, by our plane-wave PAW DFT code. That relaxed the cell's atoms again at its volume, to 0.003 eV/Å, and found its force constants by perturbation theory, at 500 eV and Γ. They were interpolated to 4×4×4 wavevectors, with the long-ranged forces of the Born charges. A mode's diffusivity sums its couplings to the others by the heat flux, and we gave that sum's delta function a Gaussian's standard deviation of 1.2 meV, which is four spacings of the lower half of the modes. The modes have Bose–Einstein statistics, and the structure is frozen at every temperature. Anharmonicity, the long free paths of sound waves, any electrons' heat and a film's interfaces are left out.", "known_error": "It usually reads low, and it failed its check on films. For about 55 bulk oxide glasses at room temperature, it gave a median 0.8 of the measured value, and 0.65 to 1.1 for eight in ten. About a quarter of those were measured as diffusivities, which we multiplied by our own heat capacities. For 19 oxide and nitride films the median was 0.8 too, but that range was 0.5 to 1.6, and it predicted the changes between one laboratory's films no better than assuming none. In–Zn and In–Ga–Zn oxides read 0.45 to 0.75, and no oxide of Hf or Zr could be checked. Other temperatures are nearly unchecked, and the cold values can be much lower still, as Si₃N₄'s was at 100 K.", "at_300_k_w_per_m_k": 1.07, "along_x_y_and_z_at_300_k_w_per_m_k": [1.01, 1.1, 1.1], "by_temperature_w_per_m_k": {"100 K": 0.481, "150 K": 0.706, "200 K": 0.87, "250 K": 0.987, "300 K": 1.07, "400 K": 1.18, "500 K": 1.24, "600 K": 1.27}}, "dielectric_response": {"method": "Perturbation theory in r²SCAN+rVV10 by our DFT code, on a shifted 2×2×2 mesh, with the ions' part from the harmonic modes at Γ. One soft mode can dominate that part in a cell.", "known_error": "These weren't themselves checked against measurements. In 356 oxide cells both constants were a median 2% above those of a method in VASP, whose static constant erred by about 25% against measured oxides. That one was 1.6 to 1.8 times too high for five of nine films with much La or Zr, and only 0.4 to 0.6 of the four highest measured constants, those of Nb₂O₅, SrTa₂O₆, LaLuO₃ and a bismuth borate.", "electronic_dielectric_constant": 5.12, "static_dielectric_constant": 25.0, "mean_born_charges_e": {"O": -2.59, "Ti": 5.08, "Zr": 5.4}}, "run_times": ["r²SCAN+rVV10 relaxation, perturbation theory with a field and Allen–Feldman sums in our DFT code (102 atoms): 620 s on 16 vCPUs (AMD EPYC)."]}